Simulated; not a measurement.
{"formula": "Ni3IrGe4", "space_group": "Pm", "property": "electric field gradients and quadrupole couplings", "method": {"name": "r²SCAN", "program": "our DFT code", "known_error": "These runs use's own PAW data, which differ from the ground state's."}, "notes": ["The gradients are for atoms at rest. Vzz is the tensor's principal value of largest size. A coupling is the size of eQVzz/h, for the isotope's tabulated quadrupole moment Q (Stone, IAEA, INDC(NDS)-0833, 2021). A site's number counts its element's sites in the structure's order.", "Spin–orbit coupling is left out, which can move the gradients at and beside Ir. In our tests it moved some heavy elements' by next to nothing, and Bi's in Bi₂Se₃ by over half."], "caution": "Some of these results are doubtful; see the notes after them.", "structure": {"cell": {"a": 5.359, "b": 3.478, "c": 5.978, "beta": 90.04}, "sites": [["Ni", "1a", 0, 0, 0], ["Ni", "1a", 0.4941, 0, 0.1056], ["Ni", "1b", 0.5046, 0.5, 0.4965], ["Ir", "1b", 0.0031, 0.5, 0.6108], ["Ge", "1a", 0.3173, 0, 0.724], ["Ge", "1a", 0.8056, 0, 0.3761], ["Ge", "1b", 0.1933, 0.5, 0.2166], ["Ge", "1b", 0.6899, 0.5, 0.898]], "relaxed_in": "r²SCAN", "starting_structure": "a calculated one from the Open Quantum Materials Database"}, "values": {"sites": {"Ni1": {"Vzz_1e21_V_per_m2": 1.72, "asymmetry": 0.11, "isotope": "61Ni", "quadrupole_coupling_size_MHz": 6.73, "highest_NQR_line_MHz": 3.37}, "Ni2": {"Vzz_1e21_V_per_m2": -2.55, "asymmetry": 0.73, "isotope": "61Ni", "quadrupole_coupling_size_MHz": 10.0, "highest_NQR_line_MHz": 5.43}, "Ni3": {"Vzz_1e21_V_per_m2": -2.44, "asymmetry": 0.37, "isotope": "61Ni", "quadrupole_coupling_size_MHz": 9.57, "highest_NQR_line_MHz": 4.89}, "Ir": {"Vzz_1e21_V_per_m2": 12.8, "asymmetry": 0.45, "Vzz_axis": "along b", "isotope": "191Ir", "quadrupole_coupling_size_MHz": 252, "highest_NQR_line_MHz": 130}, "Ge1": {"Vzz_1e21_V_per_m2": 3.31, "asymmetry": 0.88, "isotope": "73Ge", "quadrupole_coupling_size_MHz": 15.7, "highest_NQR_line_MHz": 2.44}, "Ge2": {"Vzz_1e21_V_per_m2": -8.57, "asymmetry": 0.86, "isotope": "73Ge", "quadrupole_coupling_size_MHz": 40.6, "highest_NQR_line_MHz": 6.35}, "Ge3": {"Vzz_1e21_V_per_m2": -5.47, "asymmetry": 0.71, "isotope": "73Ge", "quadrupole_coupling_size_MHz": 25.9, "highest_NQR_line_MHz": 4.14}, "Ge4": {"Vzz_1e21_V_per_m2": -11.3, "asymmetry": 0.81, "isotope": "73Ge", "quadrupole_coupling_size_MHz": 53.4, "highest_NQR_line_MHz": 8.42}}}, "ground_state": {"method": "r²SCAN", "program": "our DFT code", "energy_above_hull_meV_per_atom": 8, "magnetic_order": "none"}, "notes_on_the_results": {"notes": ["By Löwdin's projections in our DFT code, Ir's d orbitals hold 8.11 electrons, and dxy + dx²−y² − (dxz + dyz)/2 − dz² is −0.10, with z along the axis of Vzz. These counts move charge from anions to cations, so they compare only between sites with like neighbours, and to about 0.03 electron. A positive imbalance makes Vzz more positive, but uneven p orbitals, which aren't counted, often outweigh it.", "The gradient at Ir is less sure than the known error says.", "The gradient at Ni1, Ni2 and Ni3 is less sure than the known error says. In our repeats of gradients over 0.3 × 10²¹ V/m² that passed our other checks, our DFT code's and VASP's sizes differed by over a quarter at 17 of 48 sites of Ni, against 4% of the sites of most other elements.", "At Ni1, Ni2, Ni3, Ge1, Ge2, Ge3 and Ge4, a coarser mesh of k-points may change the gradient by up to a quarter, or by 0.04 × 10²¹ V/m² where it is small.", "Where the asymmetry is near 1, Vzz's sign and axis say little."]}, "run_times": {"this_property": ["Our DFT code, r²SCAN single point with electric field gradients (8 atoms, 3,520 k-points): 1.9 min on 16 vCPUs (Intel Xeon).", "Our DFT code, r²SCAN single point with electric field gradients on a coarser k-mesh as a check (8 atoms, 1,620 k-points): 2.7 min on 4 vCPUs (Intel Xeon).", "Our DFT code, r²SCAN single point (8 atoms, 792 k-points): 31 s on 16 vCPUs (AMD EPYC).", "Together these used 49 vCPU-minutes."]}}